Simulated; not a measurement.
{"formula": "C5H9N2O8Tb", "space_group": "C222_1", "property": "band gap under pressure", "method": {"name": "r²SCAN+rVV10, from cells of slightly less and more volume with the shape and atoms relaxed, at 0 K", "program": "our DFT code", "known_error": "In our tests of r²SCAN on nine mostly stiff crystals without moments, the gap's dE/d ln V was on average 1.0 eV from the measured one and its dE/dP 7 meV per GPa, though a soft crystal's error per GPa can be many times that; none of those tests used our PAW files with 4f in the core."}, "notes": ["With 4f held in the core, the band edges are those of the other electrons, and the real crystal may have a 4f level between them.", "The remaining notes are on the crystal's structure and ground state.", "Tb is calculated as trivalent, with its 4f electrons held in the core, so their moment and levels are left out. Its PAW file is pslibrary's, regenerated with an added f projector that was set by agreement with VASP.", "Tb's filled 4f level can really lie above the anions' bands, and narrow the gap greatly.", "The gap in r²SCAN+rVV10 is usually too narrow, unless a real 4f level lies inside it."], "caution": "Some of these results are doubtful; see the notes after them.", "values": {"gap_slope_with_pressure_meV_per_GPa": -17.8, "gap_slope_with_log_volume_eV": 0.72, "least_direct_gap_slope_with_log_volume_eV": 0.37, "hydrostatic_bulk_modulus_GPa": 40.5}, "structure": {"cell": {"a": 6.628, "b": 18.475, "c": 8.387}, "sites": [["N", "8c", 0.1399, 0.0603, 0.3333], ["H", "4a", 0.2571, 0, 0], ["H", "4b", 0, 0.1521, 0.25], ["H", "4b", 0, 0.8137, 0.25], ["H", "8c", 0.1583, 0.0055, 0.3276], ["H", "8c", 0.1915, 0.2104, 0.0482], ["H", "8c", 0.2365, 0.091, 0.3996], ["Tb", "4b", 0, 0.3568, 0.25], ["C", "4a", 0.4237, 0, 0], ["C", "4b", 0, 0.0932, 0.25], ["C", "4b", 0, 0.8733, 0.25], ["C", "8c", 0.2282, 0.2567, 0.97], ["O", "8c", 0.0142, 0.4495, 0.0692], ["O", "8c", 0.1649, 0.095, 0.7742], ["O", "8c", 0.1751, 0.3185, 0.0158], ["O", "8c", 0.1796, 0.2557, 0.3423]], "relaxed_in": "r²SCAN+rVV10", "starting_structure": "a measured one from the Crystallography Open Database"}, "ground_state": {"method": "r²SCAN+rVV10", "program": "our DFT code", "energy_above_hull_meV_per_atom": 127, "band_gap_eV": 5.09, "magnetic_order_without_4f_moments": "none"}, "notes_on_the_results": {"notes": ["With 2% less and more volume (steps of 0.02 in ln V), and the shape and atoms relaxed, the pressure changes by +0.82 and −0.80 GPa, which is a bulk modulus of 40.5 GPa. Each 1% of volume changes a by 0.27%, b by −0.09% and c by 0.82%.", "The r²SCAN+rVV10 gap changes by −17 meV when squeezed and by +12 meV when stretched, so dE/d ln V is 0.72 eV and dE/dP is −17.8 meV per GPa.", "The least direct gap changes by −11 meV when squeezed and by +4 meV when stretched, so its dE/d ln V is 0.37 eV and its dE/dP is −9.1 meV per GPa. The two sides differ, so that slope is rough.", "Its elastic constants didn't settle whether the structure is mechanically stable, and these results are for it with its symmetry kept.", "A slope of under 1 eV in the volume is within the method's error, so even its sign is unsure."]}, "run_times": {"this_property": ["Our DFT code, r²SCAN+rVV10 relaxation in a fixed cell, 8 runs (50 atoms, 72 k-points): from 27 s (1 step) to 76 s (8 steps) on 16 vCPUs (AMD EPYC), summing to 7.3 min.", "Our DFT code, r²SCAN+rVV10 single point with band energies, 3 runs (50 atoms, 24 k-points, bands at 18 k-points): 15 to 16 s each on 16 vCPUs (AMD EPYC), summing to 46 s.", "Together these used 2.2 vCPU-hours."]}}